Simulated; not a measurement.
{"formula": "PrNiIn", "space_group": "P-62m", "property": "optical response and colour of a metal", "method": {"name": "r²SCAN", "program": "our DFT code", "known_error": "In our tests on 21 metals, its reflectance near 633 nm missed the measured one by 4 percentage points in the median, but by 19 to 28 in copper, TiN and AuAl₂, and in an earlier test by 38 in VN."}, "notes": ["The spectrum is that of independent particles, without local fields or spin–orbit coupling. The free electrons' damping isn't calculated, but taken as 0.1 eV. The transitions between bands are smeared by 0.1 eV, and their lifetimes, which would smooth peaks and dips, are left out.", "A reflectance is a flat surface's at normal incidence, and the colour is that of its mirror reflection in daylight. They and ε are means over polarisations. The film is free-standing and has that mean ε, and the sunlight is AM1.5G. The sphere is far smaller than the wavelength, and a value for a range is a mean over photon energy.", "The 4f electrons of Pr are held in the core, so every transition from or to them is missing.", "The lowest plasmon is taken as the first energy at which ε₁ rises through zero with an ε₂ under 2, or under 5 if that zero is sharp. The strongest peak of energy loss can lie far higher. Over 8 eV ε₁ often grazes zero, so the plasmon can be many eV wide, and another zero could have counted. Its energy hasn't been tested against measurement.", "The remaining notes are on the crystal's structure and ground state.", "Pr is calculated as trivalent, with its 4f electrons held in the core, so their moment and levels are left out. Its PAW file is pslibrary's, regenerated with an added f projector that was set by agreement with VASP."], "caution": "The crystal's structure or ground state is in some doubt; see the notes after the results.", "values": {"unscreened_plasma_energy_of_free_electrons_eV": 3.33, "least_unscreened_plasma_energy_over_polarisations_eV": 2.8, "polarisation_of_plasmon_and_onset": "along c", "lowest_plasmon_eV": 12.69, "interband_onset_eV": null, "reflectance_percent": {"450 nm": 53, "550 nm": 56, "633 nm": 58, "650 nm": 57}, "permittivity_at_633_nm": {"ε1": 0.0, "ε2": 26}, "interband_ε2": {"0.5 eV": 57, "0.75 eV": 37, "1 eV": 29, "1.25 eV": 25, "1.5 eV": 22, "2 eV": 25, "3 eV": 13, "5 eV": 5.9}, "colour_CIELAB": {"L*": 80, "a*": 1, "b*": 3, "C*": 3}, "sunlight_absorbed_by_an_opaque_piece_percent": 42, "daylight_through_a_10_nm_film_percent": 22, "width_of_hyperbolic_range_eV": 0.0, "absorption_of_a_small_sphere_in_water_um2_per_um3": {"400 to 700 nm": 15, "700 to 1350 nm": 5.6}, "mean_interband_ε2_from_800_to_2500_nm": 31}, "structure": {"cell": {"a": 7.532, "c": 3.99}, "sites": [["Pr", "3f", 0.4154, 0, 0], ["Ni", "1a", 0, 0, 0], ["Ni", "2d", "1/3", "2/3", 0.5], ["In", "3g", 0.7562, 0, 0.5]], "relaxed_in": "r²SCAN", "starting_structure": "a calculated one from the Materials Project"}, "ground_state": {"method": "r²SCAN", "program": "our DFT code", "energy_above_hull_meV_per_atom": 7, "magnetic_order_without_4f_moments": "none"}, "notes_on_the_results": {"notes": ["The free electrons' plasma energy is 3.33 eV (2.8 across c and 4.2 along c). The plasmon is given for light polarised along c, where the crystal conducts best. That polarisation's ε₁ first rises through zero at 1.12 eV, but with an ε₂ of 20 that is too damped to count as a plasmon. The lowest zero that is sharp, or has little loss, is the plasmon at 12.69 eV.", "For light polarised along c, the ε₂ of the transitions between bands is already over 1 at 0.3 eV, the lowest energy that is looked at, so no onset is given. A clear window, in which it stays under 1 just above the plasmon, is looked for only where the plasmon lies under 5 eV.", "At 633 nm, by axis, ε is 1.3 + 25i across c and −2.6 + 28i along c. Depending on the polarisation, it reflects 56% across c and 61% along c, a contrast of 5 points.", "The absorption of a small sphere of it in water has no strong, clear peak between 0.5 and 5 eV, but rises to 86 μm² per μm³ by 5 eV. The sphere's plasmon needs ε₁ near −3.5 and a small ε₂.", "From 1.12 eV to 1.36 eV, ε₁ is negative for one polarisation and positive for another, and that is the widest of several such stretches. But to count as hyperbolic it has to be larger in size than ε₂ in both, and no such range is 0.05 eV wide. Within that stretch it comes nearest at 1.18 eV, where ε is −4.6 + 31i across c and 1.2 + 22i along c.", "The remaining notes are on the crystal's structure and ground state.", "Learned potentials relaxed some other structures of this formula and put them higher, and DFT didn't calculate them, so one may still be lower."]}, "run_times": {"this_property": ["Our DFT code, r²SCAN single point with independent-particle optics (9 atoms, 396 k-points, 86 empty bands): 19 min on 4 vCPUs (AMD EPYC)."]}}